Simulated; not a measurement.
{"formula": "Mn3FeNb8O24", "space_group": "P2", "property": "band gap", "method": {"name": "HSE06, without phonons or spin–orbit coupling", "program": "dft", "known_error": "In our tests on 44 magnetic insulators of 3d metals, HSE06 missed the measured gap, mostly an edge of absorption, by 0.7 eV on average, and was usually too wide."}, "notes": ["Excitations within a partly filled d shell can absorb light far below this gap.", "Coordinates of k are in the reciprocal axes of the conventional cell.", "The remaining notes are on the crystal's structure and ground state.", "r²SCAN+U can choose the wrong magnetic order, or give one to a crystal that really has none."], "caution": "The crystal's structure or ground state is in some doubt; see the notes after the results.", "values": {"band_gap_eV": 2.56, "gap_type": "direct", "valence_top_at": "zone-boundary point k = (0, 0, 0.5)", "conduction_bottom_at": "zone-boundary point k = (0, 0, 0.5)", "least_direct_gap_eV": 2.56, "sizes_of_the_largest_moments_within_atomic_spheres_μB": {"Mn": 4.23, "Fe": 3.5}}, "structure": {"cell": {"a": 5.072, "b": 5.781, "c": 14.413, "beta": 90.27}, "sites": [["Mn", "1a", 0, 0, 0], ["Mn", "1b", 0, 0.4931, 0.5], ["Mn", "1c", 0.5, 0.6436, 0], ["Fe", "1d", 0.5, 0.1491, 0.5], ["Nb", "2e", 0.0032, 0.0027, 0.6604], ["Nb", "2e", 0.0065, 0.5037, 0.8374], ["Nb", "2e", 0.4955, 0.6388, 0.3392], ["Nb", "2e", 0.4939, 0.1388, 0.163], ["O", "2e", 0.1535, 0.7052, 0.918], ["O", "2e", 0.1555, 0.2024, 0.5812], ["O", "2e", 0.1671, 0.1937, 0.2456], ["O", "2e", 0.1674, 0.6943, 0.2569], ["O", "2e", 0.1836, 0.7201, 0.5979], ["O", "2e", 0.1882, 0.2226, 0.9008], ["O", "2e", 0.3115, 0.421, 0.0992], ["O", "2e", 0.3183, 0.9212, 0.4036], ["O", "2e", 0.3324, 0.9481, 0.7437], ["O", "2e", 0.3335, 0.4492, 0.7548], ["O", "2e", 0.3462, 0.9382, 0.0821], ["O", "2e", 0.3508, 0.435, 0.4195]], "relaxed_in": "r²SCAN+U (U = 1.7 eV on Mn and 2.5 eV on Fe)", "starting_structure": "a calculated one from the Materials Project"}, "ground_state": {"method": "r²SCAN+U", "program": "dft", "energy_above_hull_meV_per_atom": 1, "band_gap_eV": 2.06, "magnetic_order": "ferrimagnetic", "kind_of_order_is_decided_in_this_method": false}, "notes_on_the_results": {"notes": ["Both edges belong to the majority spin.", "The valence bands are as high at the zone-boundary point k = (0, 0.5, 0.5), to within 0.01 eV.", "The remaining notes are on the crystal's structure and ground state.", "The magnetic order is undecided, since the lowest states are too close to rank with confidence.", "The gap depends on the order: in r²SCAN+U and on the same k-points, another state, with opposed spins and no net moment, has a gap that is 0.05 eV wider."]}, "run_times": {"this_property": ["HSE06 single point with band energies, 2 runs (36 atoms, 18 k-points, bands at 9 k-points, spin-polarised): 2.6 to 4.3 min each on 16 vCPUs (AMD EPYC).", "PBEsol+U single point, 2 runs (36 atoms, 9 k-points, spin-polarised): 21 to 28 s each on 4 vCPUs (AMD EPYC).", "PBEsol+U search for the lowest filling of the orbitals (36 atoms, 9 k-points, spin-polarised, light settings): 3.0 min on 4 vCPUs (AMD EPYC).", "Together these used 2.1 vCPU-hours."]}}